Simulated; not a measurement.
{"material": "amorphous La₇₁Si₂₉ oxide", "family": "amorphous high-κ oxides", "design": {"base": "La", "second": "Si", "second_percent": 29, "third": null, "third_percent": 0, "fourth": null, "fourth_percent": 0, "nitrogen": 0}, "nominal_atomic_percent": {"La": 26.84, "O": 62.19, "Si": 10.96}, "method": "One cell of this glass, which learned potentials quenched from the melt and DFT then relaxed. One cell's values scatter about the glass's. Springs kept the hot anions from pairing. So fast a quench leaves more disorder than a real glass has, and the composition may really crystallise or unmix. VASP then calculated the cells in r²SCAN+rVV10 at one k-point, without spin. A cell counts as relaxed if no force is over 0.15 eV/Å. A learned potential proposes how the ions follow a strain or a field, and directions in which it slides are pinned. That can leave one cell's modulus a fifth too high. The moduli are Voigt's averages, an upper bound. Neighbours are counted within 1.32 times the cation's usual distance to its three nearest anions, and their means are over the cations. The mean bond length averages each kind of bond's median. The formation energy is from the elements' crystals and molecules, whose runs had their own cutoff and k-meshes, with no correction. The electrons' responses are plain r²SCAN's. The spectrum is of independent electrons on a finer mesh, with the empty bands raised by HSE06's shift. Tauc's line is fitted where α is 30,000 to 200,000 per cm, and no gap is given where it ends well below the cells' lowest transitions. The index is at 633 nm, from ε∞ in a finite field, with that spectrum's dispersion.", "check_against_measurements": {"summary": "Against measurements on dense films and bulk glasses of oxides and oxynitrides, this method's mean error, and its root-mean-square error in a change, were: density 1% low and 5% (45 cases); Young's modulus 18% low and 21% (29 cases); index 1% high and 3% (34 cases); dielectric constant κ 3% low and 37% (76 cases); Tauc gap 13% low and 23% (31 cases, and 1 with no value). Over amorphous materials of all sorts, they were 1% high and 2% for 50 bond lengths, and 1% high and 13% for 53 coordination numbers. No formation energy or thermal conductivity was compared.", "properties": {"density": {"bar": "met", "least_change_taken_as_resolved": "12%"}, "Young's modulus": {"bar": "missed, with an error in a change of 21% (23% among films), against a bar of 11% and 64% for predicting no change", "least_change_taken_as_resolved": "26%"}, "refractive index": {"bar": "missed, with an error in a change of 4.1% among films, against a bar of 3.5% and 19% for predicting no change", "least_change_taken_as_resolved": "7%"}, "dielectric constant κ": {"bar": "missed, with an error in a change of 37% (45% among films), against a bar of 15% and 90% for predicting no change", "least_change_taken_as_resolved": "57%"}, "Tauc gap": {"bar": "missed, with an error in a change of 23%, against a bar of 9% and 39% for predicting no change", "least_change_taken_as_resolved": "26%"}, "mean bond length": {"bar": "missed, with an error in a change of 2.7% among films, against a bar of 2% and 22% for predicting no change", "least_change_taken_as_resolved": "4%"}, "mean coordination number": {"bar": "missed, with an error in a change of 13% (15% among films), against a bar of 10% and 69% for predicting no change", "least_change_taken_as_resolved": "17%"}}}, "known_limit": "In the comparison with measurements, five of nine films with much La or Zr had a calculated κ of 1.6 to 1.8 times the measured one, though two of LaLuO₃ had a third too little. So a rise in κ that comes from adding either may not be real.", "atoms_in_the_cell": {"La": 28, "O": 64, "Si": 11}, "density_g_per_cm3": 5.479, "youngs_modulus_gpa": 88.623, "mean_coordination": 6.205, "mean_bond_length_angstrom": 2.338, "formation_energy_ev_per_atom": -3.581, "bulk_modulus_gpa": 72.156, "shear_modulus_gpa": 34.21, "failures": [], "structure_from_the_learned_potential": {"cubic_cell_side_angstrom": 11.663, "positions_angstrom": {"La": [[9.851, 2.343, 11.374], [11.352, 1.874, 3.048], [4.255, 2.879, 8.199], [11.334, 10.744, 11.21], [1.238, 0.936, 6.656], [7.206, 0.56, 9.346], [9.247, 1.561, 6.287], [1.659, 6.419, 4.411], [7.081, 8.238, 8.596], [5.295, 0.202, 5.938], [10.432, 8.123, 2.488], [4.956, 6.394, 6.086], [5.01, 9.162, 3.081], [7.965, 4.403, 8.844], [3.841, 10.481, 10.0], [2.742, 7.109, 8.792], [10.353, 7.029, 10.358], [9.922, 6.554, 6.34], [0.431, 4.272, 8.924], [7.293, 10.194, 0.291], [3.001, 4.073, 11.469], [2.12, 7.815, 0.871], [4.047, 0.525, 1.339], [11.363, 9.948, 5.302], [4.902, 5.565, 2.407], [7.091, 1.692, 3.118], [3.253, 2.766, 4.025], [8.887, 4.701, 2.906]], "O": [[9.955, 4.41, 10.008], [0.427, 6.582, 8.933], [5.089, 0.714, 8.227], [8.566, 2.203, 8.528], [8.843, 6.544, 8.462], [0.84, 5.168, 6.486], [5.157, 7.004, 8.25], [0.851, 5.28, 11.582], [3.664, 4.997, 4.509], [10.721, 11.266, 7.496], [7.245, 10.989, 2.592], [11.181, 0.681, 5.072], [9.584, 10.066, 3.627], [1.928, 10.72, 0.826], [5.764, 4.271, 6.828], [2.91, 4.688, 9.222], [10.868, 0.836, 1.091], [0.584, 2.336, 10.619], [6.141, 3.223, 10.309], [6.154, 1.048, 0.177], [2.764, 7.721, 6.209], [8.911, 0.119, 10.941], [3.529, 1.794, 6.124], [11.156, 2.993, 6.922], [7.826, 11.643, 4.971], [3.695, 6.056, 0.499], [10.808, 3.926, 1.596], [1.762, 3.931, 2.04], [11.398, 8.56, 0.36], [7.261, 9.176, 4.471], [1.156, 2.934, 4.964], [3.374, 7.447, 2.904], [7.285, 7.236, 6.217], [7.698, 3.012, 0.955], [4.977, 10.173, 0.85], [4.559, 9.547, 5.552], [0.461, 6.256, 2.29], [2.02, 10.385, 5.966], [6.661, 4.177, 4.182], [9.11, 2.471, 3.74], [5.015, 3.174, 1.183], [1.426, 11.544, 9.674], [3.448, 9.488, 7.974], [6.158, 10.03, 9.893], [8.331, 4.216, 6.354], [11.397, 7.671, 4.748], [10.779, 4.614, 4.659], [8.195, 10.552, 7.961], [1.979, 2.174, 8.504], [7.826, 8.384, 1.752], [9.41, 6.442, 1.027], [3.22, 10.421, 3.031], [0.594, 9.885, 2.977], [1.831, 0.808, 2.808], [8.751, 6.872, 4.096], [6.951, 5.87, 1.4], [3.179, 1.546, 10.771], [6.794, 2.123, 5.777], [9.908, 8.858, 6.893], [4.894, 1.102, 3.612], [10.102, 9.411, 9.483], [6.01, 7.054, 3.974], [7.73, 7.584, 10.957], [2.801, 8.531, 10.519]], "Si": [[3.172, 9.314, 6.39], [8.074, 10.471, 3.898], [9.757, 10.05, 8.023], [6.27, 2.698, 0.188], [0.113, 3.928, 5.727], [6.896, 3.744, 5.748], [7.4, 7.564, 4.641], [7.888, 7.041, 0.822], [1.752, 1.427, 9.961], [0.504, 4.839, 1.455], [1.765, 10.848, 2.462]]}}, "structure_relaxed_by_dft": {"cubic_cell_side_angstrom": 11.654, "positions_angstrom": {"La": [[9.839, 2.35, 11.358], [11.352, 1.867, 3.033], [4.26, 2.865, 8.199], [11.324, 10.747, 11.187], [1.218, 0.937, 6.68], [7.208, 0.561, 9.343], [9.238, 1.558, 6.283], [1.656, 6.4, 4.402], [7.082, 8.22, 8.611], [5.275, 0.196, 5.926], [10.419, 8.123, 2.483], [4.948, 6.396, 6.088], [5.022, 9.152, 3.085], [7.963, 4.397, 8.809], [3.842, 10.465, 9.996], [2.732, 7.112, 8.784], [10.352, 7.012, 10.362], [9.947, 6.558, 6.35], [0.438, 4.264, 8.915], [7.287, 10.189, 0.297], [3.009, 4.088, 11.455], [2.13, 7.84, 0.891], [4.053, 0.518, 1.337], [11.348, 9.952, 5.284], [4.892, 5.546, 2.426], [7.095, 1.692, 3.121], [3.246, 2.755, 4.035], [8.892, 4.702, 2.918]], "O": [[9.962, 4.4, 9.988], [0.415, 6.566, 8.916], [5.103, 0.716, 8.217], [8.58, 2.198, 8.55], [8.854, 6.531, 8.464], [0.8, 5.193, 6.475], [5.15, 7.013, 8.244], [0.848, 5.262, 11.559], [3.654, 4.986, 4.527], [10.722, 11.275, 7.498], [7.216, 10.975, 2.595], [11.17, 0.687, 5.072], [9.578, 10.063, 3.627], [1.925, 10.714, 0.809], [5.77, 4.275, 6.835], [2.92, 4.694, 9.2], [10.862, 0.836, 1.083], [0.588, 2.332, 10.626], [6.144, 3.218, 10.288], [6.152, 1.041, 0.175], [2.756, 7.711, 6.215], [8.896, 0.096, 10.949], [3.514, 1.771, 6.13], [11.133, 3.003, 6.923], [7.811, 11.643, 4.97], [3.68, 6.058, 0.511], [10.805, 3.914, 1.599], [1.777, 3.936, 2.044], [11.371, 8.567, 0.357], [7.251, 9.166, 4.475], [1.146, 2.94, 4.961], [3.385, 7.436, 2.918], [7.282, 7.225, 6.235], [7.694, 3.016, 0.952], [4.965, 10.148, 0.847], [4.554, 9.536, 5.538], [0.459, 6.258, 2.282], [2.005, 10.384, 5.961], [6.655, 4.164, 4.167], [9.113, 2.457, 3.733], [5.0, 3.172, 1.175], [1.42, 11.542, 9.636], [3.452, 9.504, 7.963], [6.154, 10.022, 9.88], [8.338, 4.205, 6.339], [11.409, 7.677, 4.742], [10.759, 4.619, 4.633], [8.185, 10.558, 7.936], [1.979, 2.188, 8.501], [7.862, 8.395, 1.747], [9.405, 6.415, 1.031], [3.211, 10.388, 3.015], [0.58, 9.883, 2.959], [1.842, 0.808, 2.809], [8.759, 6.868, 4.107], [6.928, 5.89, 1.426], [3.194, 1.543, 10.756], [6.785, 2.115, 5.781], [9.912, 8.858, 6.883], [4.889, 1.092, 3.6], [10.082, 9.407, 9.474], [6.014, 7.039, 3.976], [7.723, 7.559, 10.944], [2.774, 8.527, 10.513]], "Si": [[3.164, 9.311, 6.379], [8.062, 10.463, 3.899], [9.75, 10.055, 8.011], [6.263, 2.697, 0.185], [0.095, 3.933, 5.716], [6.89, 3.74, 5.74], [7.401, 7.551, 4.656], [7.887, 7.035, 0.827], [1.758, 1.429, 9.957], [0.509, 4.834, 1.45], [1.763, 10.84, 2.45]]}}, "run_times": ["melt and quench on the learned potential PET-MAD-S 1.6 (with VASP's single points, to correct its pressure), 6 runs (98 to 103 atoms): 5,985 to 9,061 s each on 4 vCPUs (AMD EPYC, Intel Xeon).", "r²SCAN+rVV10 relaxation in VASP, 6 runs (98 to 103 atoms): 505 to 1,500 s each on 16 vCPUs (AMD EPYC, Intel Xeon).", "r²SCAN response to a field in VASP, 4 runs (98 to 103 atoms): 2,466 to 3,856 s each on 16 vCPUs (AMD EPYC, Intel Xeon).", "r²SCAN+rVV10 force constants in VASP, 4 runs (98 to 103 atoms): 580 to 3,560 s each on 16 vCPUs (AMD EPYC, Intel Xeon).", "r²SCAN+rVV10 elastic constants in VASP, 6 runs (98 to 103 atoms): 1,673 to 3,250 s each on 16 vCPUs (AMD EPYC, Intel Xeon).", "HSE06 levels in VASP, 4 runs (98 to 103 atoms): 325 to 555 s each on 16 vCPUs (AMD EPYC, Intel Xeon).", "r²SCAN optical spectrum in VASP, 4 runs (98 to 103 atoms): 952 to 1,930 s each on 16 vCPUs (AMD EPYC)."]}